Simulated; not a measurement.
{"formula": "K2LiHoCl6", "space_group": "P2_1/c", "property": "band gap", "method": {"name": "HSE06, without phonons or spin–orbit coupling", "program": "our DFT code"}, "notes": ["Real 4f levels can lie within the gap, and absorb light below it.", "Coordinates of k are in the reciprocal axes of the conventional cell.", "The remaining notes are on the crystal's structure and ground state.", "Ho is calculated as trivalent, with its 4f electrons held in the core, so their moment and levels are left out. Its PAW file is pslibrary's, regenerated with an added f projector that was set by agreement with VASP."], "values": {"band_gap_eV": 6.88, "gap_type": "direct", "valence_top_at": "Γ", "conduction_bottom_at": "Γ", "least_direct_gap_eV": 6.88}, "structure": {"cell": {"a": 7.011, "b": 7.257, "c": 12.199, "beta": 124.69}, "sites": [["K", "4e", 0.2308, 0.0626, 0.7488], ["Li", "2a", 0, 0, 0], ["Ho", "2d", 0.5, 0, 0.5], ["Cl", "4e", 0.1576, 0.2039, 0.4587], ["Cl", "4e", 0.2589, 0.7022, 0.4603], ["Cl", "4e", 0.3259, 0.0137, 0.2462]], "relaxed_in": "r²SCAN+rVV10", "starting_structure": "a calculated one from the Alexandria database"}, "ground_state": {"method": "r²SCAN+rVV10", "program": "our DFT code", "energy_above_hull_meV_per_atom": 15, "band_gap_eV": 5.96, "magnetic_order_without_4f_moments": "none"}, "notes_on_the_results": {"notes": ["The valence bands are as high at the zone-boundary point k = (0.5, 0.5, −0.5), to within 0.01 eV."], "on_the_method": {"known_error": "In our tests on 19 halides to which it gave over 6 eV, HSE06 was 2 eV narrower than the measured gap on average."}}, "run_times": {"this_property": ["Our DFT code, HSE06 single point with band energies (20 atoms, 12 k-points, bands at 8 k-points): 1.9 min on 16 vCPUs (AMD EPYC)."]}}